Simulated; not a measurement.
{"formula": "Fe2O3", "space_group": "R-3c", "property": "the thermal expansion, the Grüneisen parameter, and the volume and bulk modulus when warm", "method": {"name": "quasi-harmonic phonons, starting from the crystal as relaxed in r²SCAN+U (U = 2.5 eV on Fe)", "program": "The DFT code; the learned potential PET-OMat", "settings": {"functional": "r2SCAN+U", "axes": false}, "run_in": "r²SCAN+U", "by_quantity": ["bulk modulus: r²SCAN+U, Reuss's bound at 300 K", "Grüneisen parameter: r²SCAN+U, quasi-harmonic to first order, at 300 K", "heat capacity: r²SCAN+U, quasi-harmonic to first order, at constant pressure, with the electrons' part, if any, at 300 K", "linear thermal expansion: r²SCAN+U, quasi-harmonic to first order, at 300 K; a mean over directions", "mean linear thermal expansion: r²SCAN+U, quasi-harmonic to first order; a mean over directions"], "in_general": "Phonons at a few wavevectors are calculated with the crystal pulled and pushed, after relaxing it in the chosen functional. Grüneisen's relation gives the expansion, at the volume of 0 K. Further anharmonicity and magnetic disorder are left out. For 50 simple crystals at 300 K, PBEsol and r²SCAN were typically 5–10% off measurement, and one time in ten a quarter off (Adachi, 2009; Corruccini and Gniewek, 1961; others). The DFT code gives the forces and stresses. Our own scripts take the compliance and the phonons by finite differences, and sum over the modes. Learned potentials, on structures that they relaxed, usually guide the choice of wavevectors and swelling.", "caveats": ["Learned potentials only chose its wavevectors and screened its stability.", "This first-order formula was chosen here over the full quasi-harmonic one because it matched measured expansions better, and this crystal may have been among those compared."]}, "structure": {"cell": {"a": 5.048, "c": 13.785}, "sites": [["Fe", "12c", 0, 0, 0.145], ["O", "18e", 0.3055, 0, 0.25]], "relaxed_in": "r²SCAN+U (U = 2.5 eV on Fe)", "starting_structure": "a measured one from the Crystallography Open Database"}, "values": {"mean_linear_thermal_expansion_at_300_K_by_r²SCAN+U_in_10⁻⁶/K": 7.2, "mean_linear_thermal_expansion_from_300_to_1000_K_by_r²SCAN+U_in_10⁻⁶/K": 8.7, "mean_Grüneisen_parameter_at_300_K_by_r²SCAN+U": 1.45, "thermal_pressure_coefficient_at_300_K_by_r²SCAN+U_in_MPa/K": 4.52, "Reuss_bulk_modulus_at_300_K_by_r²SCAN+U_in_GPa": "206.7 (and 214.7 at 0 K without vibrations)", "heat_capacity_at_constant_pressure_at_300_K_by_r²SCAN+U_in_J/(K·mol_of_atoms)": 19.4, "volume_at_300_K_with_vibrations_by_r²SCAN+U_in_Å³_per_atom": "10.25 (and 10.14 without them)", "mean_linear_thermal_expansion_at_300_K_in_the_full_quasi-harmonic_approximation_by_r²SCAN+U_in_10⁻⁶/K": 7.4, "share_of_the_positive_part_of_the_expansion_at_300_K_that_modes_with_a_negative_Grüneisen_parameter_cancel_by_r²SCAN+U_in_%": 0}, "notes_on_the_results": {"notes": ["Thermal expansion, quasi-harmonic to first order, in the DFT code with r²SCAN+U. The phonons are frozen waves at one special wavevector, in a supercell of 20 atoms, with the crystal pulled and pushed by up to 0.8%. The wavevectors were chosen by the learned potential PET-OMat, which gives 8.1 × 10⁻⁶/K for the mean coefficient, on a structure that the potential relaxed and DFT didn't. In our tests such a set typically missed a denser one's mean coefficient by 1%, and one time in ten by 4%.", "At 300 K the mean linear coefficient is 7.2 × 10⁻⁶/K. The mean coefficient is 2.3 at 100 K, 5.5 at 200 K, 8.1 at 400 K, 8.5 at 500 K, 9.0 at 700 K, 9.2 at 1000 K and 9.3 at 1300 K, and averages 8.7 from 300 to 1000 K. The modes and the stiffness are kept as at 0 K, so a real crystal's coefficient usually rises further when hot.", "At 300 K the coefficient is the mean Grüneisen parameter, 1.45, times the heat capacity, 3.13 J/(K cm³), over three times the bulk modulus, 209.1 GPa by Reuss's bound, all at the volume that zero-point motion gives at 0 K. The first two multiply to the thermal pressure coefficient, by which the pressure rises at fixed volume: 4.52 MPa/K. The full quasi-harmonic approximation, which lets the crystal soften as it swells and here, as a simplification, takes each frequency as a straight line in the strain, gives 7.4 × 10⁻⁶/K, and in insulators tends to overshoot.", "The lowest third of the modes, at 197 cm⁻¹ on average and with 74% of their kinetic energy on Fe, have a Grüneisen parameter of 1.36, and add 2.7 × 10⁻⁶/K to the mean coefficient. For the middle third (339 cm⁻¹, 61% on O) those are 1.41 and 2.4, and for the highest (543 cm⁻¹, 93% on O) 1.63 and 2.1. In our test, a finer set of wavevectors typically moved such a parameter by under 0.1, but by up to 0.4, and a frequency by up to 6%. No mode at these wavevectors has a negative Grüneisen parameter.", "Zero-point motion changes the static crystal's volume by +0.76%, and warming to 300 K by a further +0.34%, which makes 10.25 Å³ per atom. That takes the bulk modulus from the static crystal's 214.7 GPa to 206.7. The heat capacity at 300 K is 19.2 J/(K·mol of atoms) at constant volume, and 19.4 at constant pressure.", "The calculated modes' frequencies follow, in cm⁻¹ at the volume of 0 K, with each one's Grüneisen parameter under an even pressure in brackets. At q = (1/2, 0, 1/2): 2 × 133 (1.41), 2 × 143 (1.27), 2 × 170 (1.44), 2 × 264 (1.33), 2 × 274 (1.33), 2 × 290 (1.10), 2 × 307 (1.21), 2 × 321 (0.96), 2 × 376 (1.83), 2 × 402 (2.07), 2 × 435 (1.22), 2 × 490 (2.19), 2 × 518 (1.80), 2 × 629 (1.45), 2 × 646 (1.44). Here q is in the reciprocal axes of the conventional cell.", "In DFT the crystal is stable at the wavevectors that were calculated, near the volume that zero-point motion gives it, and hasn't been tested elsewhere. It is stable throughout the zone in the learned potential PET-OMat, on a structure that the potential relaxed and DFT didn't. Left out are defects, melting and other changes of phase, and any anharmonicity beyond the modes' shift with strain. The spins keep their order at 0 K, so what its loss does to the volume, which makes Invar and other magnets shrink, is left out too."], "on_the_method": {"caveats": ["The wavevectors were chosen by the learned potential PET-OMat, which gives 8.1 × 10⁻⁶/K for the mean coefficient, on a structure that the potential relaxed and DFT didn't. In our tests such a set typically missed a denser one's mean coefficient by 1%, and one time in ten by 4%.", "For the middle third (339 cm⁻¹, 61% on O) those are 1.41 and 2.4, and for the highest (543 cm⁻¹, 93% on O) 1.63 and 2.1. In our test, a finer set of wavevectors typically moved such a parameter by under 0.1, but by up to 0.4, and a frequency by up to 6%."]}}, "run_times": {"this_calculation": ["The learned potential PET-OMat, relaxation, and quasi-harmonic phonons in supercells (10-atom unit cell): 23 s on 4 vCPUs (AMD EPYC).", "r²SCAN+U single point, 12 runs (10 atoms, 6×6×6 k-mesh, spin-polarised): 10 to 23 s each on 4 vCPUs (Intel Xeon), summing to 2.8 min.", "r²SCAN+U single point, 16 runs (20 atoms, 108 k-points, spin-polarised): 18 to 48 s each on 16 vCPUs, summing to 7.6 min.", "Together these used 2.2 vCPU-hours."]}}